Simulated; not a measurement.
{"formula": "Ag2AsS2", "space_group": "Pc", "property": "relaxed structure and formation energy", "method": {"name": "r²SCAN", "program": "dft", "known_error": "On compounds other than oxides and halides in our tests, it missed measured formation enthalpies by 0.06 eV per atom and volumes by 1.6% on average. Its competing phases and elements may have used any of our builds. Put on one zero, their energies agreed within 0.13 meV per atom in nine of ten, but about one magnetic run in fifty ended in another state."}, "notes": ["The hull is built from a list of measured and predicted phases of these elements, in the same method. Most of those were relaxed by a learned potential and then loosely by DFT, which in a few left the potential's cell as it was.", "In our tests the cohesive energies of 22 transition metals missed by 0.4 eV per atom on average, and a compound carries its elements' errors in proportion.", "A label such as Ag1 counts that element's sites, in the structure's order.", "The formation energy is relative to fcc Ag, black As (not its usual form) and orthorhombic S₈.", "Our list of phases has no other structure of this formula, so none was compared.", "r²SCAN puts Cu's and Ag's filled d levels too high, so such a compound's gap is typically 0.6 to 1.1 eV too narrow, and can close."], "caution": "Some of these results are doubtful; see the notes after them.", "structure": {"cell": {"a": 9.696, "b": 13.013, "c": 6.9, "beta": 99.29}, "sites": [["Ag", "2a", 0, 0.0013, 0], ["Ag", "2a", 0.1115, 0.1751, 0.7538], ["Ag", "2a", 0.1196, 0.2949, 0.1501], ["Ag", "2a", 0.1992, 0.4038, 0.5623], ["Ag", "2a", 0.3992, 0.0985, 0.2596], ["Ag", "2a", 0.5134, 0.3932, 0.4696], ["Ag", "2a", 0.7296, 0.1047, 0.7399], ["Ag", "2a", 0.8515, 0.4074, 0.97], ["As", "2a", 0.4643, 0.333, 0.0205], ["As", "2a", 0.4721, 0.1879, 0.7784], ["As", "2a", 0.7769, 0.1836, 0.1931], ["As", "2a", 0.7869, 0.3247, 0.4446], ["S", "2a", 0.0055, 0.1317, 0.2518], ["S", "2a", 0.248, 0.4005, 0.941], ["S", "2a", 0.3199, 0.0794, 0.8894], ["S", "2a", 0.3509, 0.2451, 0.4926], ["S", "2a", 0.5867, 0.4355, 0.8529], ["S", "2a", 0.6731, 0.0683, 0.3592], ["S", "2a", 0.8875, 0.2568, 0.7314], ["S", "2a", 0.9542, 0.4202, 0.3392]], "relaxed_in": "r²SCAN", "before_relaxation": {"source": "a measured one from the Crystallography Open Database", "space_group": "Pc", "cell": {"a": 9.616, "b": 12.933, "c": 6.862, "beta": 99.35}, "sites": [["Ag", "2a", 0, 0.0073, 0], ["Ag", "2a", 0.1223, 0.1868, 0.6962], ["Ag", "2a", 0.1228, 0.2898, 0.1554], ["Ag", "2a", 0.2029, 0.4139, 0.5744], ["Ag", "2a", 0.3984, 0.0959, 0.2711], ["Ag", "2a", 0.5188, 0.3929, 0.4775], ["Ag", "2a", 0.7263, 0.1059, 0.7438], ["Ag", "2a", 0.8544, 0.4071, 0.9706], ["As", "2a", 0.4709, 0.3309, 0.0281], ["As", "2a", 0.4738, 0.1854, 0.7868], ["As", "2a", 0.7791, 0.1817, 0.1995], ["As", "2a", 0.7873, 0.3216, 0.4517], ["S", "2a", 0.0087, 0.1291, 0.2631], ["S", "2a", 0.2529, 0.3957, 0.9525], ["S", "2a", 0.3143, 0.0813, 0.8982], ["S", "2a", 0.3537, 0.2455, 0.5055], ["S", "2a", 0.5885, 0.436, 0.8602], ["S", "2a", 0.6755, 0.0672, 0.3706], ["S", "2a", 0.8946, 0.2506, 0.7398], ["S", "2a", 0.9531, 0.4187, 0.3481]]}}, "values": {"formation_energy_eV_per_atom": -0.164, "energy_above_hull_meV_per_atom": 0, "cohesive_energy_eV_per_atom": 3.07, "band_gap_eV": 0.82, "gap_is_direct": false, "least_direct_gap_eV": 0.86, "density_g_per_cm3": 5.48, "volume_Å3_per_atom": 21.48, "magnetic_order": "none", "dimensions_of_bonding": 3, "is_polar": true, "nearest_neighbours_Å": {"As–S": 2.22, "Ag–S": 2.4}, "neighbours": {"Ag1": "3 S (1 at 2.42, 1 at 2.44 and 1 at 3.29 Å, the nearest two 177° apart) and 3 Ag (1 at 2.98, 1 at 3.13 and 1 at 3.22 Å) [1 more S at 3.46 Å]", "Ag2": "4 S (2 at 2.40 to 2.43 and 2 at 3.29 to 3.39 Å, the nearest two 160° apart) and 3 Ag (1 at 2.98, 1 at 3.13 and 1 at 3.14 Å) [AgS₄, all to one side, with angles of 73 to 160°; 1 more S at 3.50 Å]", "Ag3": "4 S at 2.47 to 3.05 Å and 3 Ag (1 at 3.07, 1 at 3.14 and 1 at 3.16 Å) [AgS₄, with angles of 85 to 155°; 1 more S at 3.40 Å]", "Ag4": "4 S (1 at 2.58, 2 at 2.62 and 1 at 2.75 Å) and 2 Ag at 3.16 and 3.22 Å [AgS₄, with angles of 86 to 127°]", "Ag5": "4 S at 2.56 to 2.66 Å [AgS₄, with angles of 97 to 130°]", "Ag6": "3 S (2 at 2.51 and 1 at 2.68 Å), 2 As at 2.83 and 3.16 Å and 1 Ag at 3.22 Å [1 more As at 3.48 Å]", "Ag7": "3 S (1 at 2.49, 1 at 2.51 and 1 at 2.64 Å), 2 As at 2.77 and 3.25 Å and 1 Ag at 3.22 Å [1 more As at 3.61 Å]", "Ag8": "4 S (2 at 2.59, 1 at 2.62 and 1 at 2.67 Å), 1 Ag at 3.07 Å and 1 As at 3.43 Å [2 more As at 3.54 to 3.60 Å]", "As1 and As4": "2 S at 2.23 to 2.26 Å (101 to 106° apart), 1 As at 2.52 to 2.53 Å and 1 Ag at 2.83 to 3.16 Å", "As2": "2 S at 2.25 and 2.26 Å (103° apart), 1 As at 2.53 Å and 1 Ag at 2.77 Å", "As3": "2 S at 2.22 and 2.29 Å, 1 As at 2.52 Å and 2 Ag at 3.25 and 3.43 Å", "S1, S3, S5 and S7": "1 As at 2.23 to 2.29 Å and 3 Ag at 2.40 to 2.68 Å", "S2 and S6": "1 As at 2.22 to 2.26 Å and 4 Ag (3 at 2.47 to 2.75 and 1 at 3.29 to 3.39 Å)", "S4": "1 As at 2.25 Å and 5 Ag (3 at 2.51 to 2.62 and 2 at 3.05 to 3.29 Å)", "S8": "1 As at 2.25 Å and 4 Ag at 2.59 to 2.76 Å"}, "lowest_mixture_of_other_formulas": [{"formula": "Ag3AsS3", "space_group": "C2/c", "share_of_atoms": 0.933, "formation_energy_eV_per_atom": -0.17, "structure_is_from": "the Materials Project"}, {"formula": "As", "share_of_atoms": 0.067}], "energy_above_that_mixture_meV_per_atom": -6}, "measured": ["Measured at an unlisted temperature: a = 9.616 Å, b = 12.933 Å, c = 6.862 Å and β = 99.35° (Bindi et al., Mineralogical Magazine 77, 3105, 2013; COD 9017626). The relaxed volume is 2.0% larger. In the measured cell, the relaxed fractional coordinates put the farthest atom 0.47 Å from its measured place. One Ag atom's nearest Ag in the measured crystal lies at 3.18 Å, and in the relaxed one those two lie 3.42 Å apart. One Ag atom's 3 nearest S in the measured crystal lie at a mean of 2.60 Å, and in the relaxed one the same atoms lie at a mean of 2.71 Å. Either the calculation or the measurement may be at fault, since published coordinates are often much less sure than the cell.", "Measured: density 5.61 g/cm³ (dervillite).", "Measured: volume 21.05 Å³/atom (diffraction)."], "notes_on_the_results": {"notes": ["DFT reaches this structure both by itself and after a learned potential has taken the relaxation's first steps. No distortion of lower symmetry was looked for, except any that an order of spins or orbitals brings, so the crystal may be unstable against one.", "Its formula gives only the ratio of its atoms. Judged by their distances, some form As2S4 groups.", "The crystal's relaxation moved far from the starting structure.", "Through its 3 to 4 S, each Ag shares edges with 0 to 2 Ag, and corners with 7 to 11 Ag (Ag–S–Ag 63 to 172°). That count leaves out As.", "The relaxed crystal is itself among the listed phases, one from the Materials Project, and the Materials Project or the COD lists a sample in its space group.", "No moments survive from a start with parallel spins.", "The band gap is indirect, from the zone-boundary point k = (0.5, 0, 0) to Γ. The least direct gap lies at Γ. Here k is in the reciprocal axes of the conventional cell."]}, "run_times": {"relaxation_and_ground_state": ["The learned potential PET-MAD, first guess at the structure, which DFT may not use (40 atoms): 13 s on 4 vCPUs (Intel Xeon).", "r²SCAN single point, 5 runs (40 atoms): from 35 s (12 k-points, spin-polarised) to 2.4 min (48 k-points) on 16 vCPUs (AMD EPYC), summing to 5.9 min.", "r²SCAN relaxation, 2 runs (40 atoms): 59 s (12 k-points, 8 steps) and 2.0 min (24 k-points, 9 steps) on 16 vCPUs (AMD EPYC).", "r²SCAN single point with band energies, 3 runs (40 atoms, 36 k-points): from 52 s (bands at 10 k-points) to 2.6 min (bands at 77 k-points) on 16 vCPUs (AMD EPYC), summing to 4.7 min.", "Together these used 3.6 vCPU-hours."]}}